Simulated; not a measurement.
{"formula": "C8H18BBr2NO2", "space_group": "P-1", "property": "orbital make-up of the electronic states", "method": {"name": "r²SCAN+rVV10, with Löwdin's projections of the states", "program": "our DFT code", "known_error": "In our tests on 61 crystals, our DFT code and VASP agreed within 0.05 eV on a centre and 1 point on a share nine times in ten, but another choice of orbitals often changes a share by 10 to 60% of itself, and typically moves a centre by 0.1 eV, or by 0.3 for an early metal's d and 0.7 for a metal's p."}, "notes": ["Our DFT code projects the states on free atoms' orbitals, made orthogonal by Löwdin's method, and our own script averages over energy, so counts and shares are approximate.", "A shell's centre is the mean energy of the middle 80% of its filled states, over all its element's atoms, and its marks are the means around their 10% and 90% points. Its count includes its share of the bonds, so a formally empty shell has one too.", "What a shell has below the lowest energy that is counted, as in the 2s bands of N, O and F, is left out, so its count can be short.", "Energies are from the valence-band top, and states are counted down to −12 eV. A shell may have gaps between its marks, so its centre is a mean and needn't be a level. Weight in a distant band can pull a mark far out, and the centre too.", "The shares of the highest filled and the lowest empty state are means over any states that are degenerate with them. Those within 0.3 eV can differ, since a flatter band nearby can outweigh that state.", "The rest of the states lies in shells that aren't named, such as most elements' outer s, or in no orbital, as between the atoms.", "These states are calculated without spin–orbit coupling, which would split Br 4p.", "The remaining notes are on the crystal's structure and ground state.", "In a crystal of molecules, the gap in r²SCAN+rVV10 was typically 35 to 45% narrower than by G₀W₀ in our tests."], "values": {"filled_shells": {"C 2p": {"electrons_per_atom": 3.0, "centre_eV": -4.41, "lower_mark_eV": -7.7, "upper_mark_eV": -2.0}, "H 1s": {"electrons_per_atom": 0.7, "centre_eV": -4.7, "lower_mark_eV": -9.8, "upper_mark_eV": -2.2}, "B 2p": {"electrons_per_atom": 1.6, "centre_eV": -3.98, "lower_mark_eV": -8.1, "upper_mark_eV": -1.5}, "O 2p": {"electrons_per_atom": 4.4, "centre_eV": -3.41, "lower_mark_eV": -7.0, "upper_mark_eV": -0.4}, "N 2p": {"electrons_per_atom": 2.9, "centre_eV": -5.72, "lower_mark_eV": -9.2, "upper_mark_eV": -2.9}, "Br 4p": {"electrons_per_atom": 5.3, "centre_eV": -1.42, "lower_mark_eV": -4.0, "upper_mark_eV": -0.4}}, "shares_within_0.3_eV_of_the_valence_band_top_percent": {"O 2p": 52, "Br 4p": 30, "C 2p": 7, "B 2p": 5, "H 1s": 1, "N 2p": 1, "the rest": 5}, "shares_within_0.3_eV_of_the_conduction_band_bottom_percent": {"C 2p": 39, "O 2p": 28, "B 2p": 12, "Br 4p": 11, "H 1s": 2, "the rest": 8}, "shares_of_the_highest_filled_state_percent": {"O 2p": 49, "Br 4p": 34, "C 2p": 6, "B 2p": 4, "H 1s": 1, "N 2p": 1, "the rest": 5}, "shares_of_the_lowest_empty_state_percent": {"C 2p": 38, "O 2p": 27, "B 2p": 12, "Br 4p": 11, "H 1s": 3, "the rest": 9}}, "structure": {"cell": {"a": 6.763, "b": 9.392, "c": 10.38, "alpha": 103.44, "beta": 101.34, "gamma": 99.28}, "sites": [["C", "2i", 0.0787, 0.1123, 0.3834], ["C", "2i", 0.0566, 0.6991, 0.7293], ["C", "2i", 0.1188, 0.2199, 0.2974], ["C", "2i", 0.2635, 0.0464, 0.7], ["C", "2i", 0.2473, 0.6202, 0.0916], ["C", "2i", 0.2787, 0.8876, 0.1388], ["C", "2i", 0.3248, 0.331, 0.3656], ["C", "2i", 0.3269, 0.7711, 0.3256], ["H", "2i", -0.017, 0.8384, 0.5312], ["H", "2i", 0.0232, 0.6243, 0.7924], ["H", "2i", 0.0749, 0.6308, 0.6331], ["H", "2i", 0.0851, 0.6136, 0.0923], ["H", "2i", 0.1304, 0.1521, 0.1989], ["H", "2i", 0.1161, 0.8697, 0.1399], ["H", "2i", 0.1616, 0.7598, 0.3163], ["H", "2i", 0.2047, 0.7764, 0.7813], ["H", "2i", 0.2198, 0.0774, 0.4222], ["H", "2i", 0.3207, 0.4006, 0.465], ["H", "2i", 0.2695, 0.6151, -0.0101], ["H", "2i", 0.2964, 0.8806, 0.0359], ["H", "2i", 0.3023, 0.5293, 0.1256], ["H", "2i", 0.3596, 0.405, 0.3022], ["H", "2i", 0.3628, 0.9957, 0.2073], ["H", "2i", 0.3784, 0.6783, 0.3581], ["H", "2i", 0.4109, 0.877, 0.3974], ["H", "2i", 0.4522, 0.2734, 0.3809], ["B", "2i", 0.3915, 0.2063, 0.8052], ["O", "2i", 0.0624, 0.026, 0.6998], ["O", "2i", 0.3328, 0.954, 0.6289], ["N", "2i", 0.3664, 0.7671, 0.1874], ["Br", "2i", 0.2778, 0.3742, 0.7442], ["Br", "2i", 0.346, 0.2098, 0.9945]], "relaxed_in": "r²SCAN+rVV10", "starting_structure": "a measured one from the Crystallography Open Database"}, "ground_state": {"method": "r²SCAN+rVV10", "program": "our DFT code", "energy_above_hull_meV_per_atom": 169, "magnetic_order": "none"}, "notes_on_the_results": {"notes": ["The remaining notes are on the crystal's structure and ground state.", "Its volume ends 7% smaller than in the measured structure from which it began. The calculation leaves out thermal and zero-point expansion."]}, "run_times": {"this_property": ["Our DFT code, r²SCAN+rVV10 single point with density of states (64 atoms, 36 k-points, 378-point k-mesh for the density of states): 3.4 min on 16 vCPUs (Intel Xeon)."]}}